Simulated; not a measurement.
{"formula": "Cs3Rb4KCl8", "space_group": "R-3m", "property": "spin–orbit splittings at the band edges", "method": {"name": "r²SCAN with spin–orbit coupling", "program": "dft", "known_error": "In our tests on 11 semiconductors with no atom heavier than tellurium, r²SCAN's split-off energies were typically 5% under the measured ones (in Carrier and Wei, arXiv:cond-mat/0403409), while its gaps are usually too narrow, and its spin splittings have had only one test against measurement (Sakano et al., arXiv:1205.3005)."}, "notes": ["The bands, and so the gap, were made self-consistent with spin–orbit coupling, with no atom moved.", "The crystal has an inversion, which with time reversal keeps every level twofold, so no band's spins are split.", "The remaining notes are on the crystal's structure and ground state.", "The gap of a halide in r²SCAN+rVV10 is typically 25 to 35% too narrow, by our tests."], "structure": {"cell": {"a": 9.415, "c": 23.108}, "sites": [["Cs", "9d", 0.5, 0, 0.5], ["Rb", "3a", 0, 0, 0], ["Rb", "9e", 0.5, 0, 0], ["K", "3b", 0, 0, 0.5], ["Cl", "6c", 0, 0, 0.2558], ["Cl", "18h", 0.1601, 0.8399, 0.5855]], "relaxed_in": "r²SCAN+rVV10", "starting_structure": "a calculated one from the Alexandria database"}, "values": {"r²SCAN_gap_without_the_coupling_eV": 5.57, "r²SCAN_gap_with_the_coupling_eV": 5.52, "valence_top_at": "Γ", "conduction_bottom_at": "Γ", "valence_spin_splitting_meV": 0, "valence_spin_splitting_coefficient_α_eV_Å": 0, "conduction_spin_splitting_meV": 0, "conduction_spin_splitting_coefficient_α_eV_Å": 0}, "ground_state": {"method": "r²SCAN+rVV10", "program": "dft", "energy_above_hull_meV_per_atom": 29, "magnetic_order": "none"}, "notes_on_the_results": {"notes": ["Without the coupling, neither edge is a threefold level that lies clear of the other bands, so no split-off energy is given."]}, "run_times": {"this_property": ["r²SCAN single point, 2 runs (16 atoms): 11 s (16 k-points) and 19 s (4×4×4 k-mesh) on 4 vCPUs (Intel Xeon).", "r²SCAN single point with band energies (16 atoms, 16 k-points, bands at 30 k-points): 8 s on 16 vCPUs (Intel Xeon).", "r²SCAN single point with band energies (16 atoms, 16 k-points, bands at 3 k-points): 5 s on 4 vCPUs (AMD EPYC).", "r²SCAN+SOC single point with band energies (16 atoms, 16 k-points, with a search for the band edges over many further k-points): 14 s on 16 vCPUs (Intel Xeon).", "Together these used 8.2 vCPU-minutes."]}}